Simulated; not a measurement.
{"formula": "RbAg2SbSe4", "space_group": "I-42m", "property": "electric field gradients and quadrupole couplings", "method": {"name": "r²SCAN+rVV10", "program": "dft", "known_error": "In our tests on 74 crystals, 83 quadrupole couplings of various elements lay typically 10% from the measured ones, and within 25% four times in five, though small ones can be far off."}, "notes": ["The gradients are for atoms at rest. Vzz is the tensor's principal value of largest size. A coupling is the size of eQVzz/h, for the isotope's tabulated quadrupole moment Q (Stone, IAEA, INDC(NDS)-0833, 2021).", "Spin–orbit coupling is left out, which can move the gradients at and beside Sb. In our tests it moved some heavy elements' by next to nothing, and Bi's in Bi₂Se₃ by over half.", "The remaining notes are on the crystal's structure and ground state.", "r²SCAN+rVV10 puts Cu's and Ag's filled d levels too high, so such a compound's gap is typically 0.6 to 1.1 eV too narrow, and can close."], "structure": {"cell": {"a": 7.202, "c": 8.834}, "sites": [["Rb", "2a", 0, 0, 0], ["Ag", "4d", 0, 0.5, 0.25], ["Sb", "2b", 0, 0, 0.5], ["Se", "8i", 0.2007, 0.2007, 0.3378]], "relaxed_in": "r²SCAN+rVV10", "starting_structure": "a calculated one from the Alexandria database"}, "values": {"sites": {"Rb": {"Vzz_1e21_V_per_m2": 0.66, "asymmetry": 0.0, "isotope": "87Rb", "quadrupole_coupling_size_MHz": 2.14, "highest_NQR_line_MHz": 1.07}, "Ag": {"Vzz_1e21_V_per_m2": 8.98, "asymmetry": 0.0}, "Sb": {"Vzz_1e21_V_per_m2": 0.88, "asymmetry": 0.0, "Vzz_axis": "along c", "isotope": "121Sb", "quadrupole_coupling_size_MHz": 11.6, "highest_NQR_line_MHz": 3.48}, "Se": {"Vzz_1e21_V_per_m2": 41.5, "asymmetry": 0.62}}}, "ground_state": {"method": "r²SCAN+rVV10", "program": "dft", "energy_above_hull_meV_per_atom": 34, "magnetic_order": "none"}, "notes_on_the_results": {"notes": ["By Löwdin's projections, Sb's p orbital along the axis of Vzz holds 0.87 electrons, and the two across it 0.87 each on average. These counts move charge from anions to cations, so they compare only between sites with like neighbours, and to about 0.03 electron. In our tests an imbalance of under 0.2 electron followed the gradient poorly."]}, "run_times": {"this_property": ["r²SCAN+rVV10 single point with electric field gradients (8 atoms, 192 k-points): 27 s on 4 vCPUs (Intel Xeon).", "r²SCAN+rVV10 single point (8 atoms, 192 k-points): 33 s on 4 vCPUs (Intel Xeon).", "Together these used 4.0 vCPU-minutes."]}}